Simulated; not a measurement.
{"subject": "Segregation of Mg to the coincidence interface of Rh(111) with two sheets of graphene", "series": ["Guests at the coincidence interface of Rh(111) with two sheets of graphene, in which the guest changes", "Mg at the interfaces of Rh (fcc), in which the other material or the faces that meet changes"], "method": "Plane-wave PAW r²SCAN+rVV10, at a cutoff of 450 eV, with no spin–orbit coupling, zero-point energy or entropy. The periodic cell has 155 sites and one guest for every 0.81 nm² of the interface, 9.7 Å from its images. Its size is fixed, and its second interface, whose atoms are held, is 15.8 Å away across the Rh. The learned potential PET-MAD proposed forms at the interface from 25 starts. r²SCAN+rVV10 relaxed 7 of those forms, mostly the likeliest to be lowest. The perfect crystal, in a cell of 108 sites, was searched likewise. The starts had the guest both on sites and in holes, and an atom that it replaces goes to the perfect crystal. A guest beside a vacancy wasn't tried, and a large one may lie lower there. Nor was it tried on the sites of the C or inside that, where it may lie lower. Relaxations ran to 0.015 eV/Å, looser than the program's default, on 6 k-points with a Gaussian smearing of 0.25 eV. Each energy is a single point on 35 k-points, at a smearing of 0.15 eV, with a search for lower electronic states, extrapolated to no smearing. In those the program solves a few k-points and interpolates to the rest, which isn't its default, and the search's trials take a coarser mesh. The other cells' meshes are about as dense. The other methods are such single points on r²SCAN+rVV10's lowest structures, scaled to their own volume of Rh: rev-vdW-DF2 (390 eV, lengths × 1.0064) and RPBE+D4 (390 eV, lengths × 0.995). Neighbours are an element's atoms up to 1.25 times as far as its nearest. A segregation energy is a form's energy less that of the guest's lowest form in the perfect crystal, so a negative one means that the interface binds it. Whether the guest would dissolve or precipitate isn't tested.", "known_errors": "In our tests on 6 cases at interfaces, twice the area moved the lowest segregation energy by 0.04 eV on average (8% of the mean size, and at most 0.11 eV), and the change in the work of separation by 0.07 eV on average (8% of the mean size, and at most 0.18 eV). Harder searches on other potentials found a form over 0.05 eV lower, in the bulk or at the interface, in none of 20 random cases, and on the faces in 4 of 20. None of those tests had a compound wire or SiO2. ", "lab_check": "Too few measurements could be compared to pass or fail our segregation energies at interfaces. Against the only one, a loosely measured enthalpy at Al's interface with Al₂O₃, r²SCAN bound the guest too weakly, by 57% of the measured size.", "clean_interface": {"method": "r²SCAN+rVV10", "surface_cells_of_wire_and_partner": [13, 16], "angle_between_their_shortest_lattice_vectors_deg": 13.9, "wire_strain_percent": 0, "partner_principal_strains_percent": [-1.6, -1.6], "wire_thickness_A": 15.8, "partner_thickness_A": 6.4, "wire_atoms_in_a_full_layer": 13, "wire_atoms_added_at_the_interface": 0, "wires_outer_layers": [{"atoms": 13, "spacing_from_the_partners_first_layer_A": 3.16}], "pairs_across_the_interface": {"Rh-C": {"shortest_A": 2.91}}, "work_of_separation_J_m2": 0.61, "work_of_parting_one_layer_within_the_wire_J_m2": 5.23, "found_by": "learned potentials' searches over translations and the number of the wire's atoms, with the lowest forms relaxed in r²SCAN+rVV10. The orientation and termination were chosen, and the interface was kept sharp."}, "doubts": ["Some of these results are doubtful; see the notes after them."], "in_the_perfect_crystal": [{"form": "in place of Rh", "r²SCAN+rVV10": {"site_without_the_guest": {"neighbours": "12 Rh at a mean 2.68 Å", "Voronoi_volume_A3": 13.6}, "guest_to_neighbours_A": {"Rh": [2.69, 2.69, 2.69, 2.69, 2.69, 2.69, 2.69, 2.69, 2.69, 2.69, 2.69, 2.69]}, "guest_Voronoi_volume_A3": 13.8, "largest_move_of_the_host_A": 0.02, "guest_Bader_charge_e": 1.61}}], "at_the_interface": [{"form": "in place of Rh, 1.6 Å from the plane (the roomiest site)", "such_places_per_nm2": 3.71, "r²SCAN+rVV10": {"site_without_the_guest": {"neighbours": "9 Rh at a mean 2.67 Å and 9 C at a mean 3.74 Å", "Voronoi_volume_A3": 16.2}, "guest_to_neighbours_A": {"Rh": [2.73, 2.74, 2.74, 2.74, 2.74, 2.74, 2.85, 2.85, 2.86], "C": [3.14, 3.25, 3.27, 3.42, 3.45, 3.51, 3.72, 3.9]}, "guest_Voronoi_volume_A3": 17.3, "largest_move_of_the_host_A": 0.05, "guest_Bader_charge_e": 1.58, "segregation_energy_eV": -0.62}}, {"form": "in place of Rh, 1.6 Å from the plane", "such_places_per_nm2": 3.71, "r²SCAN+rVV10": {"site_without_the_guest": {"neighbours": "9 Rh at a mean 2.67 Å and 7 C at a mean 3.55 Å", "Voronoi_volume_A3": 15.9}, "guest_to_neighbours_A": {"Rh": [2.73, 2.74, 2.74, 2.74, 2.74, 2.75, 2.85, 2.85, 2.85], "C": [2.95, 3.11, 3.16, 3.47, 3.51, 3.54, 3.66]}, "guest_Voronoi_volume_A3": 16.9, "largest_move_of_the_host_A": 0.07, "guest_Bader_charge_e": 1.59, "segregation_energy_eV": -0.6}}, {"form": "in place of Rh, 1.6 Å from the plane", "such_places_per_nm2": 3.71, "r²SCAN+rVV10": {"site_without_the_guest": {"neighbours": "9 Rh at a mean 2.67 Å and 6 C at a mean 3.47 Å", "Voronoi_volume_A3": 15.9}, "guest_to_neighbours_A": {"Rh": [2.73, 2.73, 2.74, 2.74, 2.75, 2.75, 2.86, 2.86, 2.86], "C": [2.95, 2.99, 3.4, 3.4, 3.42, 3.52]}, "guest_Voronoi_volume_A3": 16.9, "largest_move_of_the_host_A": 0.08, "guest_Bader_charge_e": 1.58, "segregation_energy_eV": -0.6}}, {"form": "in place of Rh, 1.6 Å from the plane", "such_places_per_nm2": 3.71, "r²SCAN+rVV10": {"site_without_the_guest": {"neighbours": "9 Rh at a mean 2.67 Å and 8 C at a mean 3.65 Å", "Voronoi_volume_A3": 16.1}, "guest_to_neighbours_A": {"Rh": [2.73, 2.73, 2.74, 2.74, 2.74, 2.74, 2.86, 2.86, 2.86], "C": [3.0, 3.16, 3.29, 3.45, 3.5, 3.67, 3.72]}, "guest_Voronoi_volume_A3": 17.2, "largest_move_of_the_host_A": 0.07, "guest_Bader_charge_e": 1.58, "segregation_energy_eV": -0.6}}, {"form": "in place of Rh, 1.6 Å from the plane", "such_places_per_nm2": 1.24, "r²SCAN+rVV10": {"site_without_the_guest": {"neighbours": "9 Rh at a mean 2.68 Å and 4 C at a mean 3.20 Å", "Voronoi_volume_A3": 15.5}, "guest_to_neighbours_A": {"Rh": [2.74, 2.74, 2.74, 2.74, 2.74, 2.75, 2.85, 2.85, 2.85], "C": [2.78, 3.13, 3.15, 3.15]}, "guest_Voronoi_volume_A3": 16.6, "largest_move_of_the_host_A": 0.11, "guest_Bader_charge_e": 1.59, "segregation_energy_eV": -0.57}}, {"form": "in place of Rh, 3.7 Å from the plane (the tightest site)", "such_places_per_nm2": 3.71, "r²SCAN+rVV10": {"site_without_the_guest": {"neighbours": "12 Rh at a mean 2.67 Å", "Voronoi_volume_A3": 13.4}, "guest_to_neighbours_A": {"Rh": [2.64, 2.64, 2.64, 2.68, 2.69, 2.69, 2.69, 2.69, 2.69, 2.69, 2.7, 2.7]}, "guest_Voronoi_volume_A3": 13.6, "largest_move_of_the_host_A": 0.08, "guest_Bader_charge_e": 1.62, "segregation_energy_eV": -0.33}}], "lowest_form": {"segregation_energy_eV": {"r²SCAN+rVV10": -0.62, "rev-vdW-DF2": -0.65, "RPBE+D4": -1.24}, "agreement": "The methods agree on the sign. In r²SCAN+rVV10, rev-vdW-DF2 and RPBE+D4 the interface binds the guest. They span 0.62 eV, or 50% of the largest."}, "cohesion": {"method": "The cell is parted between its two materials by 13 Å of vacuum, with a dipole correction, and relaxed. The change in the work of separation is the guest's energy on the faces less that in its lowest form at the interface (Rice and Wang's measure), so a positive one strengthens it and a negative one embrittles it. This is ideal brittle parting, with no plasticity, and it matters only as far as the guest gathers there. r²SCAN+rVV10 relaxed 6 of the potential's forms on the faces. The two materials stay joined at the cell's second interface.", "lab_check": "This sort missed its lab check, of the sign of a guest's effect on adhesion. With the guest in the lowest form that counted on either face, r²SCAN (in some cases r²SCAN+rVV10) had the right sign in 12 of 13 cases where it lowers a measured adhesion, and in 6 of 11 where it raises one (3 of 11 before we found values on oxides' faces unsound, and stopped counting them). With the guest kept on the wire's face those were 9 of 13 and 9 of 11. Most of the measurements are loose, and a bare face can be far more reactive than a real one.", "doubts": ["Some of these results are doubtful; see the notes after them."], "with_the_guest_on_the_face_of_the_wire": {"form": "in place of Rh, 0.4 Å beyond the outermost plane of the face of Rh", "r²SCAN+rVV10": {"site_without_the_guest": {"neighbours": "9 Rh at a mean 2.67 Å"}, "guest_off_that_site_A": 0.39, "guest_to_neighbours_A": {"Rh": [2.75, 2.75, 2.75, 2.75, 2.75, 2.75, 2.93, 2.93, 2.93]}, "largest_move_of_the_host_A": 0.79, "guest_Bader_charge_e": 1.55, "change_in_work_function_eV": -0.18, "segregation_energy_eV": -0.77}, "change_in_work_of_separation_eV_per_guest": {"r²SCAN+rVV10": -0.15, "rev-vdW-DF2": -0.12, "RPBE+D4": -0.23}, "at_this_coverage": {"r²SCAN+rVV10": {"J_m2": -0.03, "percent_of_the_clean_work": -4.9}}, "agreement": "The methods agree on the sign. In r²SCAN+rVV10, rev-vdW-DF2 and RPBE+D4 it lowers the work of separation of the interface. They span 0.11 eV, or 48% of the largest."}, "with_the_guest_on_the_face_of_the_other_material": {"form": "added, 3.4 Å beyond the outermost plane of the face of C", "r²SCAN+rVV10": {"guest_to_neighbours_A": {"C": [3.7, 3.72, 3.98, 4.05, 4.06, 4.13, 4.29, 4.34, 4.43, 4.49, 4.6]}, "largest_move_of_the_host_A": 0.53, "guest_Bader_charge_e": 0.06, "change_in_work_function_eV": 0.12, "segregation_energy_eV": 2.39}, "change_in_work_of_separation_eV_per_guest": {"r²SCAN+rVV10": 3.01, "rev-vdW-DF2": 2.62, "RPBE+D4": 2.32}, "at_this_coverage": {"r²SCAN+rVV10": {"J_m2": 0.6, "percent_of_the_clean_work": 97.9}}, "agreement": "The methods agree on the sign. In r²SCAN+rVV10, rev-vdW-DF2 and RPBE+D4 it raises the work of this parting, which isn't the easiest. They span 0.69 eV, or 23% of the largest."}, "notes_on_the_results": {"doubts": ["The host's moves on the faces count from a stored cell, which moves by up to 0.3 Å with no guest.", "In r²SCAN+rVV10, on the faces, the cell without the guest is magnetic, which may be an artefact.", "In RPBE+D4, on the faces, the program questioned a state or an energy (dispersion_reference_change)."]}}, "structure": {"about": "The lowest form at the interface, relaxed in r²SCAN+rVV10, in Å, from the guest outwards. The interface is normal to z.", "cell": [[9.375, 2.32, 0.0], [-6.696, 6.959, 0.0], [0.0, 0.0, 22.198]], "atoms": "Mg 0.00 0.00 0.00; Rh -1.37 -2.35 -0.29; Rh 2.72 -0.02 -0.30; Rh -1.34 2.36 -0.30; Rh 1.36 2.36 -0.30; Rh -2.72 0.00 -0.29; Rh 1.37 -2.36 -0.30; Rh -1.32 0.76 -2.41; Rh 1.33 0.76 -2.41; Rh 0.00 -1.53 -2.41; C -0.67 -0.77 2.97; C -1.00 0.58 3.03; C 0.67 -1.16 2.98; C 1.68 -0.19 2.97; C 0.00 1.55 3.09; C 1.34 1.16 3.03; C -1.67 -1.74 2.84; C -2.34 0.97 2.96; Rh -2.66 -1.54 -2.43; Rh 0.00 3.08 -2.43; Rh 2.67 -1.54 -2.43; C 1.01 -2.51 2.94; C 3.01 -0.57 2.83; C -0.33 2.90 3.02; C -3.01 -1.35 2.76; C 2.35 2.13 2.96; C -3.34 0.01 2.83; C -1.34 -3.09 2.84; C 0.00 -3.48 2.92; C -2.68 2.32 2.97; Rh -4.00 2.31 -0.29; Rh 4.01 -2.32 -0.28; C -1.67 3.29 2.96; C 2.35 -2.90 2.92; Rh -4.01 0.77 -2.45; Rh -1.33 -3.87 -2.45; Rh -2.68 3.09 -2.45; Rh 4.02 0.78 -2.45; Rh 1.34 -3.87 -2.45; Rh 2.68 3.09 -2.45; C 3.35 -1.93 2.84; Rh -1.33 -0.77 -4.60; Rh 0.00 1.54 -4.60; Rh 1.34 -0.77 -4.60; C 4.02 0.39 2.76; C 0.67 3.87 2.96; C 3.68 1.75 2.83; C 2.01 3.48 2.97; Rh 5.37 0.01 -0.27; Rh -5.38 -0.01 -0.29; C -4.69 0.39 2.84; Rh 0.00 -3.10 -4.62; Rh -2.68 1.55 -4.62; Rh 2.69 1.55 -4.62; C -4.02 2.71 2.93; C 4.69 -2.32 2.83; C 5.36 0.00 2.69; C -5.02 1.74 2.91; Rh 5.36 -1.54 -2.44; Rh -4.01 -0.78 -4.61; Rh 2.68 -3.09 -4.61; Rh 1.34 3.86 -4.61; Rh -2.67 -3.09 -4.61; Rh -1.34 3.86 -4.61; Rh 4.02 -0.77 -4.61; C -0.68 -0.78 6.30; C -2.01 -0.39 6.11; C 5.69 -1.35 2.76; C 1.70 -0.20 6.31; C 0.34 0.18 6.56; C -0.35 -2.13 6.31; C -3.00 -1.35 5.86; C 2.69 0.77 6.11; C 0.01 1.54 6.59; C 2.03 -1.54 6.30; C -2.35 0.95 6.31; Rh 0.00 0.00 -6.80; C -1.35 1.94 6.56; C -1.34 -3.09 6.11; C -2.67 -2.71 5.86; C 2.36 2.12 6.30; Rh -6.69 2.34 -0.29; C 1.02 2.52 6.56; C 1.01 -2.50 6.57; Rh 6.71 -2.34 -0.29; C 4.02 0.39 5.86; Rh -5.35 1.55 -4.60; C 3.36 -1.93 6.11; C -1.67 3.30 6.30; Rh 1.34 -2.32 -6.80; Rh -1.33 -2.32 -6.80; Rh -2.67 0.00 -6.80; Rh 2.68 0.00 -6.80; Rh -1.33 2.32 -6.81; Rh 1.34 2.32 -6.81; C -6.36 2.13 2.93; C -4.35 -0.96 5.86; C 4.35 -0.97 5.86; C -3.68 1.34 6.30; C 0.67 3.88 6.31; C -4.68 0.38 6.11; C -1.01 -4.44 6.30; C 7.03 -1.74 2.83; C 1.34 -3.87 6.62; C 3.70 -3.28 6.31; C -4.00 2.70 6.57; Rh -4.01 2.32 -6.79; Rh 4.02 -2.32 -6.80; C 5.70 -1.36 5.86; Rh -5.36 0.00 -6.80; Rh 5.36 0.00 -6.81; C -6.01 0.76 6.31; Rh 0.02 -0.01 8.82; C 6.03 -2.70 6.11; Rh 0.00 -1.54 -9.00; Rh -1.33 0.77 -9.00; Rh 1.34 0.77 -9.00; Rh -1.35 2.30 8.82; Rh 1.32 -2.32 8.83; Rh 1.34 2.33 8.82; Rh -2.67 -0.02 8.90; Rh 2.70 0.01 8.90; Rh -1.35 -2.33 8.90; C -6.37 2.12 6.57; Rh -2.68 -1.55 -9.00; Rh 2.68 -1.55 -8.99; Rh 0.00 3.09 -9.00; Rh -6.69 2.32 -6.79; Rh 6.70 -2.32 -6.81; Rh -4.01 0.77 -8.99; Rh 2.68 3.09 -8.99; Rh 1.35 -3.87 -8.99; Rh -2.67 3.09 -9.00; Rh -1.34 -3.87 -8.99; Rh 4.02 0.77 -9.00; Rh -4.00 2.34 8.83; Rh 4.02 -2.30 8.90; Rh -5.33 -0.01 8.90; Rh 5.36 0.00 8.93; Rh 5.36 -1.55 -9.00; Rh 0.00 1.55 11.02; Rh 1.34 -0.79 11.02; Rh -1.32 -0.77 11.03; Rh -6.68 2.29 8.83; Rh 6.69 -2.31 8.90; Rh -2.68 1.56 11.02; Rh 2.67 1.55 11.03; Rh 0.01 -3.10 11.04; Rh -1.33 3.85 11.03; Rh 1.36 3.87 11.03; Rh -2.66 -3.10 11.04; Rh 4.01 -0.78 11.04; Rh -4.02 -0.76 11.04; Rh 2.68 -3.10 11.04; Rh -5.35 1.55 11.05"}, "notes_on_the_results": {"doubts": ["In RPBE+D4, at the interface, the program questioned a state or an energy (dispersion_reference_change)."]}, "run_times": ["r²SCAN+rVV10 stresses of the perfect crystal, for its lattice, in the DFT code (1 atoms): 10 s on 16 vCPUs (AMD EPYC).", "relaxations with the learned potential PET-MAD, which propose the guest's sites, 3 runs (108 to 155 atoms): 138 to 332 s each on 16 vCPUs (AMD EPYC).", "r²SCAN+rVV10 relaxation, 12 runs (108 to 155 atoms): 180 to 1,478 s each on 8 vCPUs (AMD EPYC, AMD EPYC 9755, Intel Xeon, Intel Xeon 6975P-C).", "r²SCAN+rVV10 single point, with a search for lower electronic states, in the DFT code, 2 runs (108 to 155 atoms): 332 to 2,381 s each on 16 vCPUs (AMD EPYC).", "r²SCAN+rVV10 single point, with a search for lower electronic states, in the DFT code, 9 runs (108 to 156 atoms): 37 to 131 s each on one H100.", "rev-vdW-DF2 stresses of the perfect crystal, for its lattice, in the DFT code (1 atoms): 8 s on 16 vCPUs (AMD EPYC).", "rev-vdW-DF2 single point, with a search for lower electronic states, in the DFT code, 4 runs (108 to 156 atoms): 24 to 31 s each on one H100.", "rev-vdW-DF2 single point, with a search for lower electronic states, in the DFT code, 3 runs (108 to 155 atoms): 19 to 27 s each on one H200.", "RPBE+D4 stresses of the perfect crystal, for its lattice, in the DFT code (1 atoms): 10 s on 16 vCPUs (AMD EPYC).", "RPBE+D4 single point, with a search for lower electronic states, in the DFT code, 4 runs (108 to 156 atoms): 20 to 36 s each on one H100.", "RPBE+D4 single point, with a search for lower electronic states, in the DFT code, 3 runs (108 to 155 atoms): 18 to 25 s each on one H200.", "r²SCAN+rVV10 relaxation (155 atoms): 44 s on one H200.", "r²SCAN+rVV10 relaxation, 11 runs (155 to 156 atoms): 13 to 53 s each on one H100.", "r²SCAN+rVV10 single point, with a search for lower electronic states, in the DFT code (155 atoms): 114 s on one H200."]}